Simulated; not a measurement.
{"formula": "V3Au2", "space_group": "I4/mmm", "property": "dilute substitutional solute", "of": {"solute": "Ca"}, "method": {"name": "r²SCAN supercell, relaxed in a fixed cell and corrected for its strain", "program": "dft", "known_error": "In pure non-magnetic metals, plain r²SCAN missed 22 measured heats of solution by 0.13 eV on average and up to 0.5, 32 changes of volume by 0.6 Å³ and up to 3.8, with transition metals' the worst, and 18 bindings with a vacancy by 0.07 eV and up to 0.2, and all three heats at saturation were 0.3 to 0.7 eV too high; no compound was checked; no magnet was checked in this functional."}, "notes": ["One atom of Ca took the place of one of Au or V in an antiferromagnetic supercell of 60 atoms that repeats every 9.8 Å, and the atoms were relaxed in the fixed cell. Each of three unlike sites was calculated.", "An element's sites are numbered in the order in which the structure lists them.", "The values leave out spin–orbit coupling.", "The remaining notes are on the crystal's structure and ground state.", "r²SCAN can give a metal moments that are too large, or that the real one lacks, and can choose the wrong order."], "structure": {"cell": {"a": 3.114, "c": 15.664}, "sites": [["V", "2a", 0, 0, 0], ["V", "4e", 0, 0, 0.4126], ["Au", "4e", 0, 0, 0.1897]], "relaxed_in": "r²SCAN", "starting_structure": "a calculated one from the Open Quantum Materials Database"}, "values": {"replaces": "Au", "heat_of_solution_from_its_element_eV": 0.13, "chemical_potential_of_the_replaced_atom_for_that_heat_from_its_element_eV": -0.21, "heat_of_solution_at_saturation_eV": 2.01, "change_of_volume_Å3_per_solute_atom": 10.0}, "ground_state": {"method": "r²SCAN", "program": "dft", "energy_above_hull_meV_per_atom": 16, "magnetic_order": "antiferromagnetic"}, "notes_on_the_results": {"notes": ["Its heat of solution on Au is 0.13 eV, counted from fcc Ca (space group Fm-3m). That is for the growth of the host that favours the solute most, with a chemical potential, counted from the element at 0 K, of −0.21 eV for Au, in equilibrium with solid VAu₂ from the Materials Project and solid V₃Au from the Materials Project. The heat would be 1.45 eV on V2 and 2.67 eV on V1, in the growth that favours each. At saturation the heat on Au is 2.01 eV, with chemical potentials, counted from the elements at 0 K, of −1.88 eV for Ca and −0.21 eV for Au, in equilibrium with solid VAu₂ from the Materials Project, solid V₃Au from the Materials Project and solid CaAu₂ from the Materials Project. The higher the heat at saturation, the less dissolves.", "With the Ca on Au, relaxing moves the nearest atoms: 5 V by 0.10 Å outwards on average; 8 Au by between 0.07 Å inwards and 0.12 Å outwards. The Ca ends 0.24 Å off the site, and as nearest neighbours has 8 Au at 2.85 to 3.07 Å and 6 V at 2.97 to 3.33 Å. By the cell's stress and the host's bulk modulus, each atom of Ca would swell the crystal by 10.0 Å³, or 66% of a mean atom's volume. For the fixed cell's strain, 0.03 eV has been taken off its energy there. For a large misfit, larger cells changed the heats by up to 0.2 eV in our three tests, and may change them by more. The Ca itself has next to no moment. The cell has a net moment of 0.34 μB.", "On V2 the Ca would change the volume by +16.6 Å³, and has 5 Au at 2.74 to 3.08 Å and 9 V at 2.90 to 3.22 Å. On V1 it would change the volume by +19.5 Å³, and has 12 V at 2.79 to 3.17 Å and 2 Au at 2.86 Å.", "No site between the atoms was calculated. Each cell was relaxed again after the Ca had been pushed 0.3 Å off its place, so that no symmetry could hold it. That gained no more than 0.02 eV. A lower form may still have been missed. Zero-point motion and the entropy of vibrations are left out."]}, "run_times": {"this_property": ["Choice of a supercell: 6 s on 16 vCPUs (Intel Xeon).", "r²SCAN single point, 6 runs (spin-polarised): from 2.6 min (10 atoms, 1,050 k-points) to 15 min (60 atoms, 175 k-points) on 16 vCPUs (Intel Xeon), summing to 47 min.", "r²SCAN relaxation in a fixed cell, 9 runs (60 atoms, 24 k-points, spin-polarised): from 3.5 min to 7.7 min (both of those: 5 steps) on 16 vCPUs (Intel Xeon), summing to 41 min.", "Together these used 24 vCPU-hours.", "Its runs, timed or not, include those on the perfect crystal, but not any shared ones behind its elements' energies and its competing phases."]}}